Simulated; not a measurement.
{"formula": "AgP15", "space_group": "P-1", "property": "point defect", "of": {"defect": "Si on P's site", "site": ["P", "2i", 0.3667, 0.5488, 0.6286]}, "method": {"name": "DD-RSH-CAM supercell at one k-point, with the atoms held where r²SCAN+rVV10 left them after a search in PBEsol, and corrected for its size", "program": "VASP 6.6.1, with our DFT code for the band gap and the permittivities, and pydefect 0.10.1 for the correction", "known_error": "Four deep acceptors' levels were 0.4 to 1.2 eV deeper than measured."}, "notes": ["Only the nearest neighbours are listed, so longer bonds may be left out.", "The remaining notes are on the crystal's structure and ground state.", "The gap in r²SCAN+rVV10 is typically 20 to 30% too narrow, by our tests."], "values": {"host_band_gap_eV": 1.67, "stable_charges": [0, -1], "transition_levels": [{"charges": "0/-1", "above_valence_band_eV": 0.75, "below_conduction_band_eV": 0.92}]}, "structure": {"cell": {"a": 6.986, "b": 8.995, "c": 11.19, "alpha": 100.17, "beta": 99.12, "gamma": 106.04}, "sites": [["Ag", "2i", 0.1678, 0.2754, 0.5006], ["P", "2i", 0.0398, 0.8372, 0.3475], ["P", "2i", 0.0568, 0.4525, 0.2275], ["P", "2i", 0.1099, 0.2362, 0.8538], ["P", "2i", 0.1206, 0.6519, 0.6434], ["P", "2i", 0.1682, 0.8271, 0.0722], ["P", "2i", 0.1813, 0.4949, 0.9027], ["P", "2i", 0.1966, 0.0773, 0.1479], ["P", "2i", 0.2446, 0.6856, 0.3464], ["P", "2i", 0.2684, 0.0797, 0.3506], ["P", "2i", 0.2797, 0.8825, 0.7758], ["P", "2i", 0.3667, 0.5488, 0.6286], ["P", "2i", 0.4111, 0.7758, 0.21], ["P", "2i", 0.459, 0.5674, 0.8262], ["P", "2i", 0.449, 0.9979, 0.651], ["P", "2i", 0.4857, 0.177, 0.095]], "relaxed_in": "r²SCAN+rVV10", "starting_structure": "a calculated one from the Materials Project"}, "ground_state": {"method": "r²SCAN+rVV10", "program": "our DFT code", "energy_above_hull_meV_per_atom": 6, "magnetic_order": "none"}, "notes_on_the_results": {"notes": ["Charges from +1 to −1 were calculated, in a supercell of 64 atoms whose images lie 9.7 Å apart. There, at one k-point, VASP relaxed nine defect structures with PBEsol, and then, with r²SCAN+rVV10, the best at each charge that the defect held. A relaxation stops, often at its first step in the second functional, once it is predicted to gain under 4 meV more in the first or 8 meV in the second, and that gain is counted. One that runs out of steps may have up to 50 meV left. The size correction (after Kumagai and Oba) uses a static permittivity of 8.7 to 13.1 by axis. Of three sites it is on the one that is lowest at a charge of −1, by 0.12 and 0.16 eV in PBEsol. Its other charges were started only there, and on another site its levels may differ. Of the 15 sites that P has, only three were calculated.", "VASP then ran DD-RSH-CAM on three of the defect's structures and on the perfect cell, with the atoms held. Those are the states that were stable in r²SCAN or might become so, and the hybrid hasn't tested any other charge. The valence-band top is the perfect cell's highest level, moved by r²SCAN's step from its k-point to the true top, and the gap of 1.7 eV is DD-RSH-CAM's by our DFT code. DD-RSH-CAM's share of exact exchange falls from 100% at short range to 10% at long range, which is the inverse of the crystal's electronic permittivity, and is half way between at 0.4 Å.", "As the Fermi level rises through the gap, the defect's charge goes from 0 to −1. (0/−1) lies 0.75 eV above the valence-band top and 0.92 eV below the conduction-band bottom. No positive state was found to be stable in the gap (though the crossing (+1/0) lies only 0.16 eV inside the valence band).", "Counting from the valence-band top, the study from r²SCAN+rVV10's energies, in HSE06's gap of 1.6 eV, has (0/−1) at 0.74 eV. That puts (0/−1) 0.91 eV below HSE06's conduction-band bottom.", "At a charge of −1, it has 3 P at 2.30 to 2.39 Å and 1 Ag at 2.48 Å, where P had 2 P at 2.17 Å and 1 Ag at 2.50 Å, and one P atom has moved 1.0 Å towards the defect's site. At a charge of 0, with one unpaired electron and 47% of the atoms' spin on one P and one Si, it has 3 P at 2.28 to 2.40 Å and 1 Ag at 2.48 Å, where P had 2 P at 2.17 Å and 1 Ag at 2.50 Å, and lies 0.3 Å off the site, and one P atom has moved 1.0 Å towards the defect's site."]}, "run_times": {"this_property": ["Our DFT code, r²SCAN DFPT permittivity and Born charges with their ground state (32 atoms, 48 k-points, 480-point k-mesh for the field's response in a reduced basis): 11 min on 32 vCPUs (Intel Xeon).", "Our DFT code, RPA@r²SCAN dielectric matrix at one q-point with its ground state (32 atoms, 2 k-points, 2,707 empty bands, 100 eV screening cutoff): 4.5 min on 16 vCPUs (Intel Xeon).", "Our DFT code, DD-RSH-CAM single point (32 atoms, 18 k-points): 2.2 min on 32 vCPUs (AMD EPYC).", "Our DFT code, DD-RSH-CAM's screened stand-in single point with band energies (32 atoms, 18 k-points, bands at 4 k-points): 4.1 min on 32 vCPUs (Intel Xeon).", "Our DFT code, r²SCAN single point (32 atoms, 18 k-points): 18 s on 4 vCPUs (Intel Xeon 6975P-C).", "Our DFT code, r²SCAN single point (32 atoms, 72 k-points): 4 s on one H100 GPU.", "Our DFT code, r²SCAN single point with band energies, 3 runs (32 atoms, 18 k-points): from 4 s (bands at 30 k-points) to 5 s (bands at 82 k-points) on one H100 GPU, summing to 14 s.", "Our DFT code, r²SCAN single point with band energies (32 atoms, 18 k-points, bands at 15 k-points): 47 s on 4 vCPUs (Intel Xeon 6975P-C).", "Our DFT code, r²SCAN single point with band energies, 2 runs (32 atoms): 8 s (18 k-points, bands at 15 k-points) and 19 s (30 k-points, bands at 4 k-points) on 16 vCPUs.", "Our DFT code, HSE06 single point with band energies (32 atoms, 18 k-points, bands at 4 k-points): 8.5 min on 32 vCPUs (Intel Xeon).", "Our DFT code, r²SCAN DFPT Γ-point phonons, permittivity and Born charges with their ground state (32 atoms, 48 k-points, 480-point k-mesh for the field's response in a reduced basis): 62 min on 32 vCPUs (AMD EPYC).", "pydefect, finite-size charge corrections, 10 runs: 2 to 4 s each on 4 vCPUs (Intel Xeon), summing to 30 s.", "Its runs, timed or not, include those on the perfect crystal, and the semilocal search for the defect's structures."]}}